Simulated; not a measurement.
{"formula": "SmMnSbO", "space_group": "P4/nmm", "property": "infrared spectrum", "method": {"name": "r²SCAN, from the harmonic vibrations at Γ and the Born charges, with those charges from Berry phases, and with the electronic permittivity in PBEsol+U (U = 3.9 eV on Mn)", "program": "our DFT code", "known_error": "In our tests of r²SCAN on 200 measured infrared and Raman lines of 41 crystals, half of the frequencies were within 1.6% and nine in ten within 7%, soft ones worst, but no intensity was compared with a measurement; none of those tests used our PAW files with 4f in the core or was on a magnet."}, "notes": ["By symmetry, the optical modes are 2A1g + 2B1g + 4Eg, seen in Raman spectra alone; and 3A2u + 3Eu, seen in infrared spectra alone.", "Only a few kinds of bond are examined in naming a mode's motion, so it may also stretch others.", "The lines are at their harmonic, transverse frequencies. Stability away from Γ wasn't calculated. Intensities are areas, averaged over directions and for a mole of the formula as it's written. A relative one has the largest as 100, and is null where symmetry forbids the line. Brackets give the direction of the field that is absorbed. Only the main shares of the kinetic energy are given.", "The values leave out spin–orbit coupling.", "The remaining notes are on the crystal's structure and ground state.", "Sm is calculated as trivalent, with its 4f electrons held in the core, so their moment and levels are left out. Its PAW file is pslibrary's, regenerated with an added f projector that was set by agreement with VASP.", "Sm's empty 4f level may really lie below the conduction band, and narrow the gap.", "The ground state's values with spin–orbit coupling are our DFT code's without it, plus the changes that VASP finds in r²SCAN, since our DFT code can't add it with our PAW files that hold 4f electrons in the core.", "r²SCAN can choose the wrong magnetic order, or give one to a crystal that really has none."], "caution": "Some of these results are doubtful; see the notes after them.", "values": {"infrared_active_lines": 6, "strongest_line_cm-1": 327, "its_intensity_km_per_mol": 1469, "total_intensity_km_per_mol": 2821, "highest_polar_longitudinal_frequency_cm-1": 502, "lines": [{"frequency_cm-1": 55, "symmetry": "Eu (⊥ c)", "relative_intensity": 4, "raman_active": false, "kinetic_energy": "Sm 48%, Sb 29%, Mn 19%"}, {"frequency_cm-1": 78, "symmetry": "A2u (∥ c)", "relative_intensity": 4, "raman_active": false, "kinetic_energy": "Sm 50%, Sb 33%, Mn 15%"}, {"frequency_cm-1": 85, "symmetry": "Eg", "relative_intensity": null, "raman_active": true, "kinetic_energy": "Sb 81%, Mn 16%"}, {"frequency_cm-1": 122, "symmetry": "Eg", "relative_intensity": null, "raman_active": true, "kinetic_energy": "Sm 96%"}, {"frequency_cm-1": 143, "symmetry": "A1g", "relative_intensity": null, "raman_active": true, "kinetic_energy": "Sb 85%"}, {"frequency_cm-1": 168, "symmetry": "A1g", "relative_intensity": null, "raman_active": true, "kinetic_energy": "Sm 85%"}, {"frequency_cm-1": 169, "symmetry": "B1g", "relative_intensity": null, "raman_active": true, "kinetic_energy": "Mn 100%"}, {"frequency_cm-1": 185, "symmetry": "Eu (⊥ c)", "relative_intensity": 8, "raman_active": false, "kinetic_energy": "Mn 65%, Sb 35%"}, {"frequency_cm-1": 205, "symmetry": "Eg", "relative_intensity": null, "raman_active": true, "kinetic_energy": "Mn 83%, Sb 17%"}, {"frequency_cm-1": 233, "symmetry": "A2u (∥ c)", "relative_intensity": 4, "raman_active": false, "kinetic_energy": "Mn 69%, Sb 30%"}, {"frequency_cm-1": 327, "symmetry": "Eu (⊥ c)", "relative_intensity": 100, "raman_active": false, "kinetic_energy": "O 92%", "motion": "stretches Sm–O"}, {"frequency_cm-1": 346, "symmetry": "B1g", "relative_intensity": null, "raman_active": true, "kinetic_energy": "O 100%", "motion": "stretches Sm–O"}, {"frequency_cm-1": 416, "symmetry": "A2u (∥ c)", "relative_intensity": 73, "raman_active": false, "kinetic_energy": "O 93%", "motion": "stretches Sm–O"}, {"frequency_cm-1": 451, "symmetry": "Eg", "relative_intensity": null, "raman_active": true, "kinetic_energy": "O 100%", "motion": "stretches Sm–O"}]}, "structure": {"origin_choice": 2, "cell": {"a": 4.135, "c": 9.51}, "sites": [["Sm", "2c", 0.25, 0.25, 0.3866], ["Mn", "2a", 0.75, 0.25, 0], ["Sb", "2c", 0.25, 0.25, 0.8154], ["O", "2b", 0.75, 0.25, 0.5]], "relaxed_in": "r²SCAN", "starting_structure": "a calculated one from the Materials Project"}, "ground_state": {"method": "r²SCAN", "program": "our DFT code", "energy_above_hull_meV_per_atom": 0, "magnetic_order_without_4f_moments": "antiferromagnetic"}, "notes_on_the_results": {"notes": ["HSE06 gave no electronic permittivity. The response to a field didn't converge with the k-points of our usual mesh, and no finer one was run. So PBEsol stood in for HSE06, with a U of 3.9 eV on Mn. In our tests PBEsol+U's value was 8 to 34% above HSE06's in seven magnets, and 81% in one with a narrow gap, so it doesn't compare well with another crystal's in HSE06.", "The Born charges, as means over directions and each element's atoms, are 4.81 for Sm, 0.77 for Mn, −2.11 for Sb and −3.47 for O. A line's dipole needn't follow from the mean Born charges, since their principal values run from 0.39 to 0.96 for Mn and from −2.34 to −1.63 for Sb.", "The remaining notes are on the crystal's structure and ground state.", "Without a U, the gap in r²SCAN of a compound with moments on an open d shell can be several times too narrow."]}, "run_times": {"this_property": ["Our DFT code, r²SCAN finite-difference Γ-point phonons with their ground state (8 atoms, 128 k-points, spin-polarised): 2.3 min on 16 vCPUs (Intel Xeon).", "Our DFT code, r²SCAN single point with Berry-phase polarisation, 7 runs (8 atoms, 324 k-points, spin-polarised): 44 to 89 s each on 4 vCPUs (Intel Xeon), summing to 8.3 min.", "Our DFT code, r²SCAN single point with Berry-phase polarisation, 4 runs (8 atoms, 324 k-points, spin-polarised): 29 to 52 s each on 16 vCPUs (Intel Xeon), summing to 2.4 min.", "Our DFT code, HSE06 single point (8 atoms, 64 k-points, spin-polarised): 2.3 min on 16 vCPUs (Intel Xeon).", "Our DFT code, HSE06 DFPT permittivity and Born charges with their ground state (8 atoms, 64 k-points, spin-polarised): 8.0 min on 32 vCPUs (Intel Xeon).", "Our DFT code, PBEsol+U single point, 2 runs (8 atoms, spin-polarised): 15 s (64 k-points) and 44 s (256 k-points) on 4 vCPUs (Intel Xeon).", "Our DFT code, PBEsol+U single point with band energies, 2 runs (8 atoms, 256 k-points, spin-polarised): 46 s (bands at 20 k-points) and 63 s (bands at 92 k-points) on 4 vCPUs (Intel Xeon).", "Our DFT code, PBEsol+U DFPT permittivity and Born charges with their ground state (8 atoms, 128 k-points, 128-point k-mesh for the field's response in a reduced basis, 1,344-point k-mesh for the sum of the electric susceptibility, spin-polarised): 4.1 min on 16 vCPUs (Intel Xeon).", "Together these used 8.0 vCPU-hours."]}}